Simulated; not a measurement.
{"formula": "BaZn3V2O8(OH)2", "space_group": "R-3m", "property": "point defect", "of": {"defect": "Ba vacancy"}, "method": {"name": "r²SCAN supercell at one k-point, searched from several starting structures in PBEsol, corrected for its size, and set against HSE06's band edges", "program": "VASP 6.6.1, with our DFT code for the band edges and the permittivity, and pydefect 0.10.1 for the correction"}, "notes": ["Only the nearest neighbours are listed, so longer bonds may be left out. In such a compound of V, HSE06's gap may be too wide as well as too narrow, and the levels' depths err with it. The edges' error also passes into the formation energies of charged states, and of those with a shallow or localised carrier.", "The remaining notes are on the crystal's structure and ground state.", "In our tests on thirteen oxides of pentavalent V, the gap in r²SCAN was from 13% narrower than the measured one to 30% wider, and more often wider."], "caution": "Some of these results are doubtful; see the notes after them.", "values": {"host_band_gap_eV": 4.66, "stable_charges": null, "transition_levels": [{"charges": "-1/-2", "above_valence_band_eV": null, "below_conduction_band_eV": null}], "formation_energy_with_fermi_level_at_valence_band_top_eV": {"+2": 2.13, "+1": 2.42, "-1": null, "-2": 5.43}, "formation_energy_with_fermi_level_in_mid_gap_eV": 0.77, "growth_for_these_energies": {"favours_the_defect": "most", "chemical_potentials_from_elements_at_0_K_eV": {"Ba": -6.91}, "in_equilibrium_with": ["O₂ gas at 1000 K and 1 bar", "solid Zn₂VO₄(OH) from the Materials Project", "solid H₂O from the Materials Project", "solid Zn₂V₂O₇ from the Materials Project"]}, "opposite_growth": {"chemical_potentials_from_elements_at_0_K_eV": {"Ba": -5.6}, "in_equilibrium_with": ["H₂ gas at 1000 K and 1 bar", "solid Ba₂ZnV₂O₈ from the Materials Project", "solid ZnO from the Materials Project"], "adds_to_formation_energy_eV": 1.31}}, "structure": {"cell": {"a": 5.941, "c": 20.941}, "sites": [["Ba", "3a", 0, 0, 0], ["Zn", "9d", 0.5, 0, 0.5], ["V", "6c", 0, 0, 0.4121], ["O", "6c", 0, 0, 0.2102], ["O", "6c", 0, 0, 0.3326], ["O", "18h", 0.1607, 0.8393, 0.562], ["H", "6c", 0, 0, 0.2577]], "relaxed_in": "r²SCAN", "starting_structure": "a measured one from the Crystallography Open Database"}, "ground_state": {"method": "r²SCAN", "program": "our DFT code", "energy_above_hull_meV_per_atom": 0, "magnetic_order": "none"}, "notes_on_the_results": {"notes": ["By its imaginary polar vibration the perfect crystal would distort at 0 K, and these numbers are for the undistorted form.", "Charges from +2 to −2 were calculated, in a supercell of 72 atoms whose images lie 9.8 Å apart. There, at one mean-value k-point, away from Γ, VASP relaxed 19 defect structures with PBEsol, and then, with r²SCAN, the best at each charge that the defect held. A relaxation stops, often at its first step in the second functional, once it is predicted to gain under 4 meV more in the first or 8 meV in the second, and that gain is counted. One that runs out of steps may have up to 50 meV left. The size correction (after Kumagai and Oba) uses a static permittivity taken as 12 to 54 by axis. In our DFT code's perturbation theory with r²SCAN a polar vibration is imaginary, at 21i cm⁻¹, so the crystal has no static permittivity of its own, and that vibration is taken as real and very soft.", "Aligned by the mean electrostatic potential, HSE06's valence-band top lies 0.90 eV below r²SCAN's, and its conduction-band bottom 0.53 eV above r²SCAN's, whose gap is 3.22 eV with the supercell's settings. Unless it is said below, a deep level stays put while those edges move, so its depth changes by that edge's shift.", "At a charge of −2, its 12 nearest O (at first 2.82 to 3.43 Å away) move about 0.15 Å outwards. At a charge of +1, with one unpaired electron and 88% of the atoms' spin on two O, one O atom nearby moves 3.3 Å, into the empty site, and then has 1 O at 1.34 Å, while one other O atom moves 2.9 Å towards the site. At a charge of +2, one O atom nearby moves 2.9 Å towards the site, and then has 1 V at 1.71 Å and 1 Zn at 2.02 Å, while one other O atom moves 2.8 Å, and 3 atoms have between them formed 2 O–O bonds of 1.46 Å.", "The following capture's numbers are only for information, and aren't settled, since it isn't known whether both of its states are stable. At a charge of +2 the defect can capture an electron from the conduction-band bottom, which frees 4.37 eV. The atoms then move, by 9.5 amu^½ Å in mass-weighted distance, and give 3.46 eV to phonons, so the emission peaks at 0.90 eV. Of that relaxation, 0.43 eV is the correction for the cell's size, mostly for the ions' polarisation beyond it. The motion and its forces are only those within the cell. By the forces that set off that motion, the phonons' mean energy is 33 meV, and so the Huang–Rhys factor is 105. That makes the band 0.80 eV wide at half its height in the cold, and 1.06 eV at 300 K. The two states' parabolas cross 0.06 eV up, which is the classical barrier to capture without light. Any error in HSE06's gap passes into these energies.", "At a charge of +2 and +1 at least one starting structure didn't settle, or rearranged the whole cell, and is left out. At a charge of 0 or above, the vacancy's holes can bond the anions around it in many ways. So further starting structures brought those anions together, or moved one towards the empty site. The most promising new structures, if any, were also relaxed in r²SCAN, and count where it finds them clearly lower. A still lower one isn't ruled out.", "These further numbers aren't settled. By r²SCAN's own states, at +2, +1, 0 and −2, (+1/−2) lies 1.00 eV above the valence-band top. At a charge of −1 the search for a trapped hole found one that is bound by 0.55 eV, but only 22% of it lies on its leading atom. The distortion that traps the hole costs 0.61 eV, so that its light would peak at 3.49 eV.", "Whether a charge more positive than −1 is stable isn't known, since that turns on an energy that this method can't give.", "These numbers aren't settled, and are only for information. The charges that came out stable are +2, +1 and −2. With the Fermi level at the valence-band top, the formation energy came out at 5.30 eV or less at a charge of −1. A bound isn't a run's energy, but that of the next charge with a weakly bound carrier added. Counted from the valence-band top, the runs put the level (+2/+1) at 0.29 eV and the level (+1/−2) at 1.00 eV.", "H₂ and O₂ are taken as no richer than at 1000 K and 1 bar, and all else is at 0 K. With the Fermi level less than 1.94 eV below the conduction-band bottom its energy is below zero, so it would form until it had pushed the Fermi level back."], "on_the_method": {"known_error": "This sort of defect wasn't checked systematically, but donors' levels deeper than 0.1 eV were 0.4 eV from measured ones on average, and anion vacancies' 0.6 eV; formation energies were 0.5 eV off for Schottky and Frenkel pairs, nearly all in halides, and a like calculation of neutral oxygen vacancies was 0.8 eV off."}}, "run_times": {"this_property": ["Our DFT code, r²SCAN single point (18 atoms, 50 k-points): 10 s on 4 vCPUs (AMD EPYC).", "Our DFT code, HSE06 single point with band energies (18 atoms, 25 k-points, bands at 3 k-points): 56 s on 16 vCPUs (AMD EPYC).", "Our DFT code, r²SCAN single point with band energies (18 atoms, 108 k-points, bands at 4 k-points): 11 s on 4 vCPUs (AMD EPYC).", "Our DFT code, r²SCAN DFPT Γ-point phonons, permittivity and Born charges with their ground state (18 atoms, 50 k-points, further k-points of its own for the field's response): 32 s on 16 vCPUs (AMD EPYC).", "pydefect, finite-size charge corrections, 28 runs: 2 to 8 s each on 4 vCPUs, summing to 91 s.", "Its runs, timed or not, include those on the perfect crystal, and any on an element, but not those behind its hull of competing phases."]}}